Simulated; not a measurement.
{"material": "amorphous Si₀.₆Mg₀.₄O₁.₆ on GaN", "family": "amorphous insulators on GaN and silicon carbide", "design": {"channel": "GaN", "host": "Si", "guest": "Mg", "share": 0.4, "nitrogen": 0}, "what": "one periodic stack of amorphous Si₀.₆Mg₀.₄O₁.₆ and GaN(0001), with two interfaces", "formula": "Ga120Mg20H18N120O89Si30", "method": "Quenched from the melt with the learned potential PET-MAD, and partly relaxed in r²SCAN with the channel's inner planes held. The barriers use this stack's line-up, HSE06 edges for the channel, and dielectric-dependent PBE0 edges for the vibrating glass. The channel is two mirrored halves, whose backs are capped with hydrogen and face each other across a gap.", "check_against_measurements": {"summary": "Barriers for holes were compared with 18 photoemission values from three groups, mostly of simple oxides on GaN. A change of insulator within one group's values was 0.63 eV off, against 1.03 eV for predicting no change, but among the metal oxides alone it was hardly better than predicting no change. Barriers for electrons failed the same check (1.6 eV off, no better than no change), and oxynitrides, the interface's own dipole and the other properties are unchecked.", "properties": {"barrier for holes": {"bar": "missed, with an error in a change of 0.63 eV, where 0.5 was allowed and predicting no change gives 1.03", "least_change_taken_as_resolved": "0.65 eV"}}, "failed": {"barrier for electrons": "an error in a change of 1.63 eV, against a bar of 0.50 and 1.60 for predicting no change"}}, "known_limit": "Against 12 measured cases on GaN and SiC, ten of this method's conduction edges were within about 0.8 eV, as often high as low. MgO's was about 3 eV too low, and that of an oxide of Al and Ti 1.5 eV too high. So a change in the barrier for electrons between insulators was no better than predicting none.", "caveats": ["By our own rule, a cell is partly crystallised if its cations' strongest Bragg peak is over half a perfect crystal's. Glassy ones have 0.15 to 0.4 of it, and some lie between.", "The hybrid's gaps of these glasses can miss those of real films by about 2 eV either way. Silica's is 9.9 eV against a measured 8.9 (Afanas'ev and Stesmans, 2000), and MgO's barriers on GaN are 2.3 eV for holes and 0.1 for electrons, against a measured 1.2 and 2.8 (Supardan and colleagues, 2019)."], "against_photoemission": "This very pair wasn't compared. In the check's SiO₂ on GaN, the barrier for holes is within 0.1 eV of the median of 2 series of measurements (whose values span 1.2 eV). This design may miss by another amount.", "quench_ps": 13.8, "partly_crystallised": false, "strongest_bragg_peak_of_the_cations": 0.232, "barriers_ev": {"electrons": 4.092, "holes": 0.758}, "r2scan_gap_at_one_k_point_ev": 0.778, "largest_force_left_ev_angstrom": 0.071, "structure_from_learned_potential": {"lattice_angstrom": [[9.567, 5.524, 0.0], [-9.567, 5.524, 0.0], [0.0, 0.0, 47.423]], "sites_fractional": [["Ga", 0.9932, 0.5008, 0.5952], ["Ga", 0.1654, 0.8423, 0.5952], ["Ga", 0.9971, 0.0083, 0.5927], ["Ga", 0.1661, 0.3383, 0.5919], ["Ga", 0.3321, 0.6694, 0.5861], ["Ga", 0.3317, 0.1751, 0.5912], ["Ga", 0.5041, 0.5043, 0.5919], ["Ga", 0.6688, 0.8306, 0.5921], ["Ga", 0.4987, 0.0085, 0.593], ["Ga", 0.6689, 0.3369, 0.5892], ["Ga", 0.8332, 0.6673, 0.5924], ["Ga", 0.8285, 0.1644, 0.5872], ["N", 0.1638, 0.6711, 0.5808], ["N", 0.3316, 0.0049, 0.5794], ["N", 0.1647, 0.1722, 0.5778], ["N", 0.3346, 0.5047, 0.5774], ["N", 0.5007, 0.839, 0.5805], ["N", 0.5008, 0.3362, 0.5776], ["N", 0.6677, 0.6653, 0.5774], ["N", 0.8292, 0.9975, 0.5767], ["N", 0.6621, 0.1654, 0.5761], ["N", 0.8364, 0.5033, 0.5772], ["N", 0.0004, 0.8407, 0.58], ["N", 0.9989, 0.3375, 0.5795], ["Ga", 0.1639, 0.6672, 0.5374], ["Ga", 0.3329, 0.0005, 0.5376], ["Ga", 0.166, 0.1669, 0.5369], ["Ga", 0.334, 0.4993, 0.5362], ["Ga", 0.5023, 0.836, 0.5369], ["Ga", 0.5, 0.3336, 0.5367], ["Ga", 0.6672, 0.6658, 0.5368], ["Ga", 0.8334, 0.9988, 0.5362], ["Ga", 0.6654, 0.1663, 0.5358], ["Ga", 0.8341, 0.5008, 0.5367], ["Ga", 1.0, 0.8345, 0.5381], ["Ga", 0.0008, 0.3351, 0.5373], ["N", 0.0, 0.5, 0.5234], ["N", 0.1667, 0.8333, 0.5234], ["N", 0.0, 0.0, 0.5234], ["N", 0.1667, 0.3333, 0.5234], ["N", 0.3333, 0.6667, 0.5234], ["N", 0.3333, 0.1667, 0.5234], ["N", 0.5, 0.5, 0.5234], ["N", 0.6667, 0.8333, 0.5234], ["N", 0.5, 0.0, 0.5234], ["N", 0.6667, 0.3333, 0.5234], ["N", 0.8333, 0.6667, 0.5234], ["N", 0.8333, 0.1667, 0.5234], ["Ga", 0.0, 0.5, 0.4821], ["Ga", 0.1667, 0.8333, 0.4821], ["Ga", 0.0, 0.0, 0.4821], ["Ga", 0.1667, 0.3333, 0.4821], ["Ga", 0.3333, 0.6667, 0.4821], ["Ga", 0.3333, 0.1667, 0.4821], ["Ga", 0.5, 0.5, 0.4821], ["Ga", 0.6667, 0.8333, 0.4821], ["Ga", 0.5, 0.0, 0.4821], ["Ga", 0.6667, 0.3333, 0.4821], ["Ga", 0.8333, 0.6667, 0.4821], ["Ga", 0.8333, 0.1667, 0.4821], ["N", 0.1667, 0.6667, 0.4686], ["N", 0.3333, 1.0, 0.4686], ["N", 0.1667, 0.1667, 0.4686], ["N", 0.3333, 0.5, 0.4686], ["N", 0.5, 0.8333, 0.4686], ["N", 0.5, 0.3333, 0.4686], ["N", 0.6667, 0.6667, 0.4686], ["N", 0.8333, 1.0, 0.4686], ["N", 0.6667, 0.1667, 0.4686], ["N", 0.8333, 0.5, 0.4686], ["N", 0.0, 0.8333, 0.4686], ["N", 1.0, 0.3333, 0.4686], ["Ga", 0.1667, 0.6667, 0.4273], ["Ga", 0.3333, 1.0, 0.4273], ["Ga", 0.1667, 0.1667, 0.4273], ["Ga", 0.3333, 0.5, 0.4273], ["Ga", 0.5, 0.8333, 0.4273], ["Ga", 0.5, 0.3333, 0.4273], ["Ga", 0.6667, 0.6667, 0.4273], ["Ga", 0.8333, 1.0, 0.4273], ["Ga", 0.6667, 0.1667, 0.4273], ["Ga", 0.8333, 0.5, 0.4273], ["Ga", 0.0, 0.8333, 0.4273], ["Ga", 1.0, 0.3333, 0.4273], ["N", 0.0, 0.5, 0.4138], ["N", 0.1667, 0.8333, 0.4138], ["N", 0.0, 0.0, 0.4138], ["N", 0.1667, 0.3333, 0.4138], ["N", 0.3333, 0.6667, 0.4138], ["N", 0.3333, 0.1667, 0.4138], ["N", 0.5, 0.5, 0.4138], ["N", 0.6667, 0.8333, 0.4138], ["N", 0.5, 0.0, 0.4138], ["N", 0.6667, 0.3333, 0.4138], ["N", 0.8333, 0.6667, 0.4138], ["N", 0.8333, 0.1667, 0.4138], ["Ga", 0.0, 0.5, 0.3726], ["Ga", 0.1667, 0.8333, 0.3726], ["Ga", 0.0, 0.0, 0.3726], ["Ga", 0.1667, 0.3333, 0.3726], ["Ga", 0.3333, 0.6667, 0.3726], ["Ga", 0.3333, 0.1667, 0.3726], ["Ga", 0.5, 0.5, 0.3726], ["Ga", 0.6667, 0.8333, 0.3726], ["Ga", 0.5, 0.0, 0.3726], ["Ga", 0.6667, 0.3333, 0.3726], ["Ga", 0.8333, 0.6667, 0.3726], ["Ga", 0.8333, 0.1667, 0.3726], ["N", 0.1667, 0.6667, 0.3591], ["N", 0.3333, 1.0, 0.3591], ["N", 0.1667, 0.1667, 0.3591], ["N", 0.3333, 0.5, 0.3591], ["N", 0.5, 0.8333, 0.3591], ["N", 0.5, 0.3333, 0.3591], ["N", 0.6667, 0.6667, 0.3591], ["N", 0.8333, 1.0, 0.3591], ["N", 0.6667, 0.1667, 0.3591], ["N", 0.8333, 0.5, 0.3591], ["N", 0.0, 0.8333, 0.3591], ["N", 1.0, 0.3333, 0.3591], ["H", 0.3333, 1.0, 0.3376], ["H", 0.1667, 0.1667, 0.3376], ["H", 0.3333, 0.5, 0.3376], ["H", 0.5, 0.8333, 0.3376], ["H", 0.6667, 0.6667, 0.3376], ["H", 0.6667, 0.1667, 0.3376], ["H", 0.8333, 0.5, 0.3376], ["H", 0.0, 0.8333, 0.3376], ["H", 1.0, 0.3333, 0.3376], ["Ga", 0.997, 0.4921, 0.0043], ["Ga", 0.1697, 0.8369, 0.9998], ["Ga", 0.0008, 0.9944, 0.9997], ["Ga", 0.1743, 0.3228, 0.9964], ["Ga", 0.3338, 0.663, 0.0056], ["Ga", 0.3333, 0.1758, 0.0019], ["Ga", 0.4896, 0.4804, 0.995], ["Ga", 0.6713, 0.8262, 0.0001], ["Ga", 0.5073, 0.0042, 0.9989], ["Ga", 0.6671, 0.3326, 0.003], ["Ga", 0.8321, 0.6618, 0.0017], ["Ga", 0.8369, 0.1638, 0.001], ["N", 0.1673, 0.6668, 0.0125], ["N", 0.3392, 0.0047, 0.0122], ["N", 0.1579, 0.1574, 0.0149], ["N", 0.3328, 0.496, 0.0121], ["N", 0.5026, 0.8327, 0.0118], ["N", 0.5046, 0.3336, 0.0156], ["N", 0.6613, 0.6552, 0.0129], ["N", 0.8342, 0.9935, 0.0134], ["N", 0.6691, 0.1656, 0.014], ["N", 0.8355, 0.4991, 0.0156], ["N", 0.0005, 0.8285, 0.0136], ["N", 0.0035, 0.3289, 0.0144], ["Ga", 0.1659, 0.6673, 0.0555], ["Ga", 0.3349, 0.0019, 0.0542], ["Ga", 0.1648, 0.1657, 0.0552], ["Ga", 0.3334, 0.4966, 0.0543], ["Ga", 0.5022, 0.835, 0.0549], ["Ga", 0.5008, 0.3345, 0.0555], ["Ga", 0.6649, 0.6637, 0.054], ["Ga", 0.8343, 0.9992, 0.0546], ["Ga", 0.6673, 0.1668, 0.055], ["Ga", 0.833, 0.5002, 0.0561], ["Ga", 0.9998, 0.8333, 0.0548], ["Ga", 0.0008, 0.3315, 0.0549], ["N", 0.0, 0.5, 0.0683], ["N", 0.1667, 0.8333, 0.0683], ["N", 0.0, 0.0, 0.0683], ["N", 0.1667, 0.3333, 0.0683], ["N", 0.3333, 0.6667, 0.0683], ["N", 0.3333, 0.1667, 0.0683], ["N", 0.5, 0.5, 0.0683], ["N", 0.6667, 0.8333, 0.0683], ["N", 0.5, 0.0, 0.0683], ["N", 0.6667, 0.3333, 0.0683], ["N", 0.8333, 0.6667, 0.0683], ["N", 0.8333, 0.1667, 0.0683], ["Ga", 0.0, 0.5, 0.1095], ["Ga", 0.1667, 0.8333, 0.1095], ["Ga", 0.0, 0.0, 0.1095], ["Ga", 0.1667, 0.3333, 0.1095], ["Ga", 0.3333, 0.6667, 0.1095], ["Ga", 0.3333, 0.1667, 0.1095], ["Ga", 0.5, 0.5, 0.1095], ["Ga", 0.6667, 0.8333, 0.1095], ["Ga", 0.5, 0.0, 0.1095], ["Ga", 0.6667, 0.3333, 0.1095], ["Ga", 0.8333, 0.6667, 0.1095], ["Ga", 0.8333, 0.1667, 0.1095], ["N", 0.1667, 0.6667, 0.123], ["N", 0.3333, 1.0, 0.123], ["N", 0.1667, 0.1667, 0.123], ["N", 0.3333, 0.5, 0.123], ["N", 0.5, 0.8333, 0.123], ["N", 0.5, 0.3333, 0.123], ["N", 0.6667, 0.6667, 0.123], ["N", 0.8333, 1.0, 0.123], ["N", 0.6667, 0.1667, 0.123], ["N", 0.8333, 0.5, 0.123], ["N", 0.0, 0.8333, 0.123], ["N", 1.0, 0.3333, 0.123], ["Ga", 0.1667, 0.6667, 0.1643], ["Ga", 0.3333, 1.0, 0.1643], ["Ga", 0.1667, 0.1667, 0.1643], ["Ga", 0.3333, 0.5, 0.1643], ["Ga", 0.5, 0.8333, 0.1643], ["Ga", 0.5, 0.3333, 0.1643], ["Ga", 0.6667, 0.6667, 0.1643], ["Ga", 0.8333, 1.0, 0.1643], ["Ga", 0.6667, 0.1667, 0.1643], ["Ga", 0.8333, 0.5, 0.1643], ["Ga", 0.0, 0.8333, 0.1643], ["Ga", 1.0, 0.3333, 0.1643], ["N", 0.0, 0.5, 0.1778], ["N", 0.1667, 0.8333, 0.1778], ["N", 0.0, 0.0, 0.1778], ["N", 0.1667, 0.3333, 0.1778], ["N", 0.3333, 0.6667, 0.1778], ["N", 0.3333, 0.1667, 0.1778], ["N", 0.5, 0.5, 0.1778], ["N", 0.6667, 0.8333, 0.1778], ["N", 0.5, 0.0, 0.1778], ["N", 0.6667, 0.3333, 0.1778], ["N", 0.8333, 0.6667, 0.1778], ["N", 0.8333, 0.1667, 0.1778], ["Ga", 0.0, 0.5, 0.2191], ["Ga", 0.1667, 0.8333, 0.2191], ["Ga", 0.0, 0.0, 0.2191], ["Ga", 0.1667, 0.3333, 0.2191], ["Ga", 0.3333, 0.6667, 0.2191], ["Ga", 0.3333, 0.1667, 0.2191], ["Ga", 0.5, 0.5, 0.2191], ["Ga", 0.6667, 0.8333, 0.2191], ["Ga", 0.5, 0.0, 0.2191], ["Ga", 0.6667, 0.3333, 0.2191], ["Ga", 0.8333, 0.6667, 0.2191], ["Ga", 0.8333, 0.1667, 0.2191], ["N", 0.1667, 0.6667, 0.2326], ["N", 0.3333, 1.0, 0.2326], ["N", 0.1667, 0.1667, 0.2326], ["N", 0.3333, 0.5, 0.2326], ["N", 0.5, 0.8333, 0.2326], ["N", 0.5, 0.3333, 0.2326], ["N", 0.6667, 0.6667, 0.2326], ["N", 0.8333, 1.0, 0.2326], ["N", 0.6667, 0.1667, 0.2326], ["N", 0.8333, 0.5, 0.2326], ["N", 0.0, 0.8333, 0.2326], ["N", 1.0, 0.3333, 0.2326], ["H", 0.3333, 1.0, 0.2541], ["H", 0.1667, 0.1667, 0.2541], ["H", 0.3333, 0.5, 0.2541], ["H", 0.5, 0.8333, 0.2541], ["H", 0.6667, 0.6667, 0.2541], ["H", 0.6667, 0.1667, 0.2541], ["H", 0.8333, 0.5, 0.2541], ["H", 0.0, 0.8333, 0.2541], ["H", 1.0, 0.3333, 0.2541], ["Si", 0.8717, 0.2697, 0.6929], ["O", 0.8548, 0.6448, 0.6292], ["O", 0.695, 0.806, 0.9619], ["O", 0.7688, 0.2922, 0.7197], ["O", 0.2237, 0.9198, 0.8627], ["O", 0.8078, 0.1332, 0.9637], ["O", 0.2833, 0.5662, 0.8914], ["O", 0.5136, 0.5303, 0.9564], ["Si", 0.9504, 0.6313, 0.8076], ["O", 0.3668, 0.9693, 0.8196], ["Si", 0.8214, 0.3339, 0.9068], ["Si", 0.8077, 0.1927, 0.7418], ["O", 0.4618, 0.1443, 0.7366], ["Si", 0.0551, 0.4177, 0.9459], ["O", 0.2787, 0.7466, 0.6618], ["Si", 0.1352, 0.9533, 0.9418], ["O", 0.8609, 0.0088, 0.7994], ["O", 0.0932, 0.1316, 0.7626], ["O", 0.6449, 0.3855, 0.767], ["O", 0.0372, 0.8499, 0.9168], ["O", 0.7209, 0.1986, 0.673], ["O", 0.472, 0.3756, 0.8971], ["Si", 0.1779, 0.8141, 0.6646], ["Si", 0.5007, 0.2389, 0.7639], ["O", 0.9701, 0.3504, 0.9174], ["Mg", 0.7636, 0.3155, 0.7894], ["O", 0.5548, 0.4414, 0.8464], ["Si", 0.3737, 0.7221, 0.6862], ["O", 0.8985, 0.1744, 0.7161], ["O", 0.9478, 0.4626, 0.9641], ["Mg", 0.3693, 0.957, 0.935], ["O", 0.8818, 0.4716, 0.8145], ["Mg", 0.358, 0.0801, 0.6552], ["O", 0.6802, 0.6892, 0.9154], ["O", 0.1185, 0.7158, 0.796], ["O", 0.3186, 0.2041, 0.6298], ["O", 0.9668, 0.2413, 0.6655], ["O", 0.7917, 0.4725, 0.6755], ["O", 0.0575, 0.9641, 0.8047], ["O", 0.1567, 0.8843, 0.7489], ["Mg", 0.1253, 0.45, 0.6636], ["O", 0.6473, 0.7323, 0.7368], ["O", 0.1944, 0.8681, 0.9614], ["O", 0.2703, 0.5619, 0.6944], ["O", 0.7839, 0.1292, 0.6261], ["O", 0.9993, 0.4336, 0.6955], ["O", 0.9093, 0.6818, 0.777], ["O", 0.3245, 0.7039, 0.8432], ["O", 0.6716, 0.3747, 0.965], ["O", 0.9128, 0.8948, 0.718], ["Si", 0.3052, 0.6628, 0.9186], ["Mg", 0.9285, 0.377, 0.8434], ["O", 0.241, 0.4096, 0.7505], ["O", 0.5162, 0.0584, 0.6324], ["O", 0.4552, 0.7114, 0.9332], ["Mg", 0.5996, 0.5766, 0.8826], ["O", 0.4993, 0.9732, 0.8678], ["O", 0.5102, 0.4148, 0.7188], ["Mg", 0.9225, 0.5578, 0.7099], ["O", 0.2426, 0.9429, 0.6864], ["Si", 0.2299, 0.3541, 0.8319], ["Si", 0.5808, 0.6824, 0.9412], ["Si", 0.8887, 0.0956, 0.6484], ["O", 0.067, 0.6151, 0.7412], ["O", 0.996, 0.5078, 0.6346], ["Si", 0.7588, 0.047, 0.8194], ["Si", 0.3861, 0.3014, 0.6998], ["Mg", 0.3494, 0.943, 0.7308], ["O", 0.2856, 0.085, 0.932], ["O", 0.5111, 0.7563, 0.6679], ["O", 0.7773, 0.9729, 0.668], ["O", 0.6895, 0.2106, 0.9242], ["Mg", 0.8446, 0.7987, 0.8036], ["Si", 0.3868, 0.0061, 0.8542], ["Si", 0.8168, 0.4923, 0.9517], ["Si", 0.6762, 0.1818, 0.6407], ["O", 0.4565, 0.2284, 0.6816], ["O", 0.3319, 0.2932, 0.974], ["Mg", 0.5604, 0.8547, 0.7425], ["O", 0.8009, 0.2846, 0.8751], ["O", 0.114, 0.2314, 0.8128], ["Si", 0.4773, 0.9868, 0.7934], ["Mg", 0.6946, 0.0688, 0.8797], ["O", 0.3122, 0.3484, 0.6753], ["Mg", 0.5238, 0.8245, 0.8464], ["O", 0.6891, 0.7942, 0.628], ["O", 0.2808, 0.2853, 0.8563], ["O", 0.4777, 0.4801, 0.6296], ["O", 0.2849, 0.7933, 0.9115], ["O", 0.6459, 0.633, 0.8008], ["Si", 0.6843, 0.0759, 0.9411], ["Mg", 0.6312, 0.5445, 0.751], ["Si", 0.8984, 0.566, 0.6517], ["O", 0.2049, 0.377, 0.6302], ["Si", 0.5373, 0.5595, 0.8259], ["O", 0.4099, 0.8855, 0.7675], ["O", 0.7948, 0.6177, 0.7242], ["O", 0.6887, 0.9836, 0.9162], ["Mg", 0.1419, 0.4851, 0.7291], ["O", 0.0993, 0.321, 0.9619], ["O", 0.1915, 0.5712, 0.943], ["O", 0.0209, 0.6915, 0.6727], ["O", 0.7015, 0.3236, 0.6264], ["O", 0.1422, 0.4246, 0.8458], ["O", 0.5916, 0.9517, 0.8088], ["Si", 0.6722, 0.8056, 0.6614], ["Mg", 0.6379, 0.3382, 0.7012], ["Si", 0.211, 0.5833, 0.8616], ["O", 0.7413, 0.9766, 0.85], ["O", 0.1915, 0.8868, 0.6332], ["O", 0.8988, 0.3009, 0.7657], ["O", 0.4195, 0.8271, 0.7127], ["O", 0.0201, 0.9737, 0.9604], ["O", 0.7196, 0.7222, 0.6819], ["Mg", 0.1152, 0.7676, 0.8883], ["O", 0.5439, 0.1562, 0.789], ["Mg", 0.4, 0.3055, 0.9357], ["O", 0.3685, 0.2665, 0.772], ["Si", 0.7743, 0.7494, 0.7152], ["Si", 0.3343, 0.3536, 0.6417], ["Mg", 0.0961, 0.9997, 0.728], ["Si", 0.4335, 0.3096, 0.8653], ["Si", 0.0352, 0.0883, 0.7948], ["O", 0.5636, 0.6691, 0.8515], ["O", 0.4442, 0.1724, 0.8604], ["O", 0.9391, 0.7272, 0.8315], ["Si", 0.0718, 0.7309, 0.7623], ["Si", 0.2464, 0.2712, 0.7527], ["O", 0.3713, 0.4715, 0.8165], ["O", 0.8246, 0.4786, 0.9176], ["O", 0.9881, 0.0661, 0.6287], ["O", 0.6834, 0.0467, 0.7518], ["Mg", 0.8581, 0.8081, 0.937], ["O", 0.8534, 0.6477, 0.9617], ["O", 0.0697, 0.5864, 0.8692], ["O", 0.5305, 0.009, 0.959], ["O", 0.8078, 0.2081, 0.8202], ["Mg", 0.1503, 0.8784, 0.8233], ["O", 0.2495, 0.2022, 0.7209]]}, "structure_after_r2scan": {"lattice_angstrom": [[9.567, 5.524, 0.0], [-9.567, 5.524, 0.0], [0.0, 0.0, 47.423]], "sites_fractional": [["Ga", 0.9912, 0.4978, 0.5951], ["Ga", 0.163, 0.8393, 0.5944], ["Ga", 0.995, 0.0053, 0.5926], ["Ga", 0.1641, 0.3355, 0.5916], ["Ga", 0.3309, 0.6672, 0.5865], ["Ga", 0.3299, 0.1729, 0.5906], ["Ga", 0.5028, 0.5022, 0.5914], ["Ga", 0.6679, 0.8285, 0.5918], ["Ga", 0.4975, 0.0065, 0.5928], ["Ga", 0.6678, 0.3346, 0.5897], ["Ga", 0.8303, 0.6643, 0.5932], ["Ga", 0.8267, 0.1621, 0.5876], ["N", 0.1623, 0.6687, 0.5805], ["N", 0.3302, 0.0028, 0.5791], ["N", 0.1624, 0.1695, 0.5774], ["N", 0.3329, 0.5025, 0.5772], ["N", 0.4995, 0.837, 0.5803], ["N", 0.5002, 0.334, 0.5774], ["N", 0.6664, 0.6631, 0.577], ["N", 0.828, 0.9963, 0.5766], ["N", 0.6612, 0.1636, 0.5761], ["N", 0.8345, 0.5008, 0.5772], ["N", 0.9973, 0.8374, 0.5799], ["N", 0.9968, 0.3347, 0.5793], ["Ga", 0.1638, 0.6669, 0.5375], ["Ga", 0.3329, 0.0004, 0.5376], ["Ga", 0.1656, 0.1666, 0.5369], ["Ga", 0.3338, 0.4992, 0.5363], ["Ga", 0.502, 0.8357, 0.5372], ["Ga", 0.5004, 0.3335, 0.5368], ["Ga", 0.6673, 0.6655, 0.5368], ["Ga", 0.8333, 0.9989, 0.5363], ["Ga", 0.6654, 0.1664, 0.536], ["Ga", 0.8338, 0.5005, 0.537], ["Ga", 0.999, 0.8339, 0.5382], ["Ga", 0.0003, 0.3347, 0.5374], ["N", 0.0, 0.5, 0.5234], ["N", 0.1667, 0.8333, 0.5234], ["N", 0.0, 0.0, 0.5234], ["N", 0.1667, 0.3333, 0.5234], ["N", 0.3333, 0.6667, 0.5234], ["N", 0.3333, 0.1667, 0.5234], ["N", 0.5, 0.5, 0.5234], ["N", 0.6667, 0.8333, 0.5234], ["N", 0.5, 0.0, 0.5234], ["N", 0.6667, 0.3333, 0.5234], ["N", 0.8333, 0.6667, 0.5234], ["N", 0.8333, 0.1667, 0.5234], ["Ga", 0.0, 0.5, 0.4821], ["Ga", 0.1667, 0.8333, 0.4821], ["Ga", 0.0, 0.0, 0.4821], ["Ga", 0.1667, 0.3333, 0.4821], ["Ga", 0.3333, 0.6667, 0.4821], ["Ga", 0.3333, 0.1667, 0.4821], ["Ga", 0.5, 0.5, 0.4821], ["Ga", 0.6667, 0.8333, 0.4821], ["Ga", 0.5, 0.0, 0.4821], ["Ga", 0.6667, 0.3333, 0.4821], ["Ga", 0.8333, 0.6667, 0.4821], ["Ga", 0.8333, 0.1667, 0.4821], ["N", 0.1667, 0.6667, 0.4686], ["N", 0.3333, 1.0, 0.4686], ["N", 0.1667, 0.1667, 0.4686], ["N", 0.3333, 0.5, 0.4686], ["N", 0.5, 0.8333, 0.4686], ["N", 0.5, 0.3333, 0.4686], ["N", 0.6667, 0.6667, 0.4686], ["N", 0.8333, 1.0, 0.4686], ["N", 0.6667, 0.1667, 0.4686], ["N", 0.8333, 0.5, 0.4686], ["N", 0.0, 0.8333, 0.4686], ["N", 1.0, 0.3333, 0.4686], ["Ga", 0.1667, 0.6667, 0.4273], ["Ga", 0.3333, 1.0, 0.4273], ["Ga", 0.1667, 0.1667, 0.4273], ["Ga", 0.3333, 0.5, 0.4273], ["Ga", 0.5, 0.8333, 0.4273], ["Ga", 0.5, 0.3333, 0.4273], ["Ga", 0.6667, 0.6667, 0.4273], ["Ga", 0.8333, 1.0, 0.4273], ["Ga", 0.6667, 0.1667, 0.4273], ["Ga", 0.8333, 0.5, 0.4273], ["Ga", 0.0, 0.8333, 0.4273], ["Ga", 1.0, 0.3333, 0.4273], ["N", 0.0, 0.5, 0.4138], ["N", 0.1667, 0.8333, 0.4138], ["N", 0.0, 0.0, 0.4138], ["N", 0.1667, 0.3333, 0.4138], ["N", 0.3333, 0.6667, 0.4138], ["N", 0.3333, 0.1667, 0.4138], ["N", 0.5, 0.5, 0.4138], ["N", 0.6667, 0.8333, 0.4138], ["N", 0.5, 0.0, 0.4138], ["N", 0.6667, 0.3333, 0.4138], ["N", 0.8333, 0.6667, 0.4138], ["N", 0.8333, 0.1667, 0.4138], ["Ga", 0.0, 0.5, 0.3726], ["Ga", 0.1667, 0.8333, 0.3726], ["Ga", 0.0, 0.0, 0.3726], ["Ga", 0.1667, 0.3333, 0.3726], ["Ga", 0.3333, 0.6667, 0.3726], ["Ga", 0.3333, 0.1667, 0.3726], ["Ga", 0.5, 0.5, 0.3726], ["Ga", 0.6667, 0.8333, 0.3726], ["Ga", 0.5, 0.0, 0.3726], ["Ga", 0.6667, 0.3333, 0.3726], ["Ga", 0.8333, 0.6667, 0.3726], ["Ga", 0.8333, 0.1667, 0.3726], ["N", 0.1667, 0.6667, 0.3591], ["N", 0.3333, 1.0, 0.3591], ["N", 0.1667, 0.1667, 0.3591], ["N", 0.3333, 0.5, 0.3591], ["N", 0.5, 0.8333, 0.3591], ["N", 0.5, 0.3333, 0.3591], ["N", 0.6667, 0.6667, 0.3591], ["N", 0.8333, 1.0, 0.3591], ["N", 0.6667, 0.1667, 0.3591], ["N", 0.8333, 0.5, 0.3591], ["N", 0.0, 0.8333, 0.3591], ["N", 1.0, 0.3333, 0.3591], ["H", 0.3333, 1.0, 0.3376], ["H", 0.1667, 0.1667, 0.3376], ["H", 0.3333, 0.5, 0.3376], ["H", 0.5, 0.8333, 0.3376], ["H", 0.6667, 0.6667, 0.3376], ["H", 0.6667, 0.1667, 0.3376], ["H", 0.8333, 0.5, 0.3376], ["H", 0.0, 0.8333, 0.3376], ["H", 1.0, 0.3333, 0.3376], ["Ga", 0.998, 0.4969, 0.0043], ["Ga", 0.1707, 0.838, 0.9993], ["Ga", 0.0035, 0.9975, 0.9987], ["Ga", 0.1624, 0.3276, 0.999], ["Ga", 0.3367, 0.6613, 0.0037], ["Ga", 0.3387, 0.1806, 0.0002], ["Ga", 0.4843, 0.4782, 0.994], ["Ga", 0.6724, 0.8286, 0.9994], ["Ga", 0.5071, 0.0063, 0.998], ["Ga", 0.6683, 0.3375, 0.0025], ["Ga", 0.8337, 0.6657, 0.0016], ["Ga", 0.8338, 0.1643, 0.001], ["N", 0.1708, 0.6686, 0.0124], ["N", 0.3396, 0.007, 0.0117], ["N", 0.1628, 0.1636, 0.0135], ["N", 0.3291, 0.4929, 0.0131], ["N", 0.5029, 0.8341, 0.0113], ["N", 0.5063, 0.3372, 0.0158], ["N", 0.6634, 0.659, 0.0127], ["N", 0.8368, 0.9967, 0.0131], ["N", 0.6677, 0.168, 0.0138], ["N", 0.8373, 0.503, 0.0158], ["N", 0.0033, 0.8325, 0.0136], ["N", 0.9981, 0.3308, 0.015], ["Ga", 0.167, 0.6678, 0.055], ["Ga", 0.3352, 0.0025, 0.0537], ["Ga", 0.1656, 0.1659, 0.0544], ["Ga", 0.3335, 0.4972, 0.0544], ["Ga", 0.5019, 0.8349, 0.0544], ["Ga", 0.5008, 0.335, 0.0554], ["Ga", 0.6651, 0.6641, 0.0536], ["Ga", 0.8345, 0.9993, 0.0543], ["Ga", 0.6667, 0.1671, 0.0547], ["Ga", 0.8328, 0.5005, 0.056], ["Ga", 0.0, 0.8336, 0.0546], ["Ga", 0.9999, 0.332, 0.0554], ["N", 0.0, 0.5, 0.0683], ["N", 0.1667, 0.8333, 0.0683], ["N", 0.0, 0.0, 0.0683], ["N", 0.1667, 0.3333, 0.0683], ["N", 0.3333, 0.6667, 0.0683], ["N", 0.3333, 0.1667, 0.0683], ["N", 0.5, 0.5, 0.0683], ["N", 0.6667, 0.8333, 0.0683], ["N", 0.5, 0.0, 0.0683], ["N", 0.6667, 0.3333, 0.0683], ["N", 0.8333, 0.6667, 0.0683], ["N", 0.8333, 0.1667, 0.0683], ["Ga", 0.0, 0.5, 0.1095], ["Ga", 0.1667, 0.8333, 0.1095], ["Ga", 0.0, 0.0, 0.1095], ["Ga", 0.1667, 0.3333, 0.1095], ["Ga", 0.3333, 0.6667, 0.1095], ["Ga", 0.3333, 0.1667, 0.1095], ["Ga", 0.5, 0.5, 0.1095], ["Ga", 0.6667, 0.8333, 0.1095], ["Ga", 0.5, 0.0, 0.1095], ["Ga", 0.6667, 0.3333, 0.1095], ["Ga", 0.8333, 0.6667, 0.1095], ["Ga", 0.8333, 0.1667, 0.1095], ["N", 0.1667, 0.6667, 0.123], ["N", 0.3333, 1.0, 0.123], ["N", 0.1667, 0.1667, 0.123], ["N", 0.3333, 0.5, 0.123], ["N", 0.5, 0.8333, 0.123], ["N", 0.5, 0.3333, 0.123], ["N", 0.6667, 0.6667, 0.123], ["N", 0.8333, 1.0, 0.123], ["N", 0.6667, 0.1667, 0.123], ["N", 0.8333, 0.5, 0.123], ["N", 0.0, 0.8333, 0.123], ["N", 1.0, 0.3333, 0.123], ["Ga", 0.1667, 0.6667, 0.1643], ["Ga", 0.3333, 1.0, 0.1643], ["Ga", 0.1667, 0.1667, 0.1643], ["Ga", 0.3333, 0.5, 0.1643], ["Ga", 0.5, 0.8333, 0.1643], ["Ga", 0.5, 0.3333, 0.1643], ["Ga", 0.6667, 0.6667, 0.1643], ["Ga", 0.8333, 1.0, 0.1643], ["Ga", 0.6667, 0.1667, 0.1643], ["Ga", 0.8333, 0.5, 0.1643], ["Ga", 0.0, 0.8333, 0.1643], ["Ga", 1.0, 0.3333, 0.1643], ["N", 0.0, 0.5, 0.1778], ["N", 0.1667, 0.8333, 0.1778], ["N", 0.0, 0.0, 0.1778], ["N", 0.1667, 0.3333, 0.1778], ["N", 0.3333, 0.6667, 0.1778], ["N", 0.3333, 0.1667, 0.1778], ["N", 0.5, 0.5, 0.1778], ["N", 0.6667, 0.8333, 0.1778], ["N", 0.5, 0.0, 0.1778], ["N", 0.6667, 0.3333, 0.1778], ["N", 0.8333, 0.6667, 0.1778], ["N", 0.8333, 0.1667, 0.1778], ["Ga", 0.0, 0.5, 0.2191], ["Ga", 0.1667, 0.8333, 0.2191], ["Ga", 0.0, 0.0, 0.2191], ["Ga", 0.1667, 0.3333, 0.2191], ["Ga", 0.3333, 0.6667, 0.2191], ["Ga", 0.3333, 0.1667, 0.2191], ["Ga", 0.5, 0.5, 0.2191], ["Ga", 0.6667, 0.8333, 0.2191], ["Ga", 0.5, 0.0, 0.2191], ["Ga", 0.6667, 0.3333, 0.2191], ["Ga", 0.8333, 0.6667, 0.2191], ["Ga", 0.8333, 0.1667, 0.2191], ["N", 0.1667, 0.6667, 0.2326], ["N", 0.3333, 1.0, 0.2326], ["N", 0.1667, 0.1667, 0.2326], ["N", 0.3333, 0.5, 0.2326], ["N", 0.5, 0.8333, 0.2326], ["N", 0.5, 0.3333, 0.2326], ["N", 0.6667, 0.6667, 0.2326], ["N", 0.8333, 1.0, 0.2326], ["N", 0.6667, 0.1667, 0.2326], ["N", 0.8333, 0.5, 0.2326], ["N", 0.0, 0.8333, 0.2326], ["N", 1.0, 0.3333, 0.2326], ["H", 0.3333, 1.0, 0.2541], ["H", 0.1667, 0.1667, 0.2541], ["H", 0.3333, 0.5, 0.2541], ["H", 0.5, 0.8333, 0.2541], ["H", 0.6667, 0.6667, 0.2541], ["H", 0.6667, 0.1667, 0.2541], ["H", 0.8333, 0.5, 0.2541], ["H", 0.0, 0.8333, 0.2541], ["H", 1.0, 0.3333, 0.2541], ["Si", 0.8714, 0.2603, 0.6934], ["O", 0.8467, 0.63, 0.6294], ["O", 0.6988, 0.8277, 0.9607], ["O", 0.7757, 0.2892, 0.7202], ["O", 0.2255, 0.924, 0.8613], ["O", 0.812, 0.145, 0.9636], ["O", 0.2797, 0.5664, 0.8906], ["O", 0.4838, 0.5721, 0.9618], ["Si", 0.9578, 0.6357, 0.8063], ["O", 0.3727, 0.9714, 0.8189], ["Si", 0.8308, 0.3465, 0.9071], ["Si", 0.8095, 0.1832, 0.7423], ["O", 0.4769, 0.1464, 0.7336], ["Si", 0.0651, 0.4277, 0.9462], ["O", 0.286, 0.7641, 0.6617], ["Si", 0.1282, 0.9413, 0.9405], ["O", 0.8647, 0.0152, 0.799], ["O", 0.0877, 0.1296, 0.7607], ["O", 0.6438, 0.3841, 0.7661], ["O", 0.0254, 0.8407, 0.9159], ["O", 0.7144, 0.1864, 0.6738], ["O", 0.4613, 0.3692, 0.896], ["Si", 0.168, 0.8097, 0.6638], ["Si", 0.5025, 0.2357, 0.7619], ["O", 0.9795, 0.3621, 0.9178], ["Mg", 0.7645, 0.315, 0.7893], ["O", 0.5567, 0.4459, 0.8464], ["Si", 0.3758, 0.7246, 0.6843], ["O", 0.8965, 0.163, 0.716], ["O", 0.9582, 0.4756, 0.964], ["Mg", 0.3701, 0.9526, 0.9327], ["O", 0.8865, 0.4753, 0.8129], ["Mg", 0.348, 0.0714, 0.6534], ["O", 0.666, 0.6812, 0.9177], ["O", 0.1251, 0.7184, 0.7944], ["O", 0.3144, 0.2011, 0.6289], ["O", 0.9614, 0.2307, 0.6653], ["O", 0.7883, 0.4558, 0.6758], ["O", 0.0621, 0.9713, 0.8039], ["O", 0.1644, 0.878, 0.7459], ["Mg", 0.1223, 0.4375, 0.6633], ["O", 0.6582, 0.7318, 0.7349], ["O", 0.1932, 0.8646, 0.9609], ["O", 0.27, 0.5641, 0.6916], ["O", 0.7784, 0.1207, 0.6262], ["O", 0.0015, 0.4232, 0.6953], ["O", 0.9156, 0.6846, 0.7756], ["O", 0.327, 0.7112, 0.8431], ["O", 0.6815, 0.3907, 0.9653], ["O", 0.9229, 0.8929, 0.7124], ["Si", 0.3032, 0.6692, 0.9168], ["Mg", 0.9324, 0.3856, 0.8431], ["O", 0.2455, 0.4003, 0.7462], ["O", 0.5115, 0.0537, 0.6321], ["O", 0.4626, 0.7433, 0.9284], ["Mg", 0.584, 0.5729, 0.8842], ["O", 0.502, 0.9783, 0.868], ["O", 0.513, 0.4058, 0.7169], ["Mg", 0.9126, 0.5335, 0.7112], ["O", 0.22, 0.9412, 0.6848], ["Si", 0.2343, 0.3597, 0.8296], ["Si", 0.5741, 0.7036, 0.9416], ["Si", 0.8829, 0.0852, 0.6484], ["O", 0.0673, 0.6062, 0.7407], ["O", 0.9933, 0.4986, 0.6343], ["Si", 0.7629, 0.0499, 0.8195], ["Si", 0.3868, 0.2953, 0.6982], ["Mg", 0.364, 0.9409, 0.7324], ["O", 0.2761, 0.0693, 0.9287], ["O", 0.507, 0.7504, 0.6646], ["O", 0.7704, 0.9626, 0.6677], ["O", 0.6989, 0.2299, 0.9254], ["Mg", 0.8524, 0.8054, 0.8038], ["Si", 0.3891, 0.0084, 0.8534], ["Si", 0.8264, 0.5047, 0.9515], ["Si", 0.6718, 0.174, 0.6413], ["O", 0.4513, 0.2188, 0.6791], ["O", 0.3632, 0.2975, 0.9703], ["Mg", 0.568, 0.8469, 0.7414], ["O", 0.8075, 0.2949, 0.8756], ["O", 0.1191, 0.24, 0.8101], ["Si", 0.4818, 0.9845, 0.7929], ["Mg", 0.7017, 0.0803, 0.878], ["O", 0.314, 0.3482, 0.6745], ["Mg", 0.5265, 0.8282, 0.8467], ["O", 0.6944, 0.7894, 0.6269], ["O", 0.2809, 0.2852, 0.8537], ["O", 0.4776, 0.4772, 0.629], ["O", 0.2674, 0.7892, 0.9096], ["O", 0.656, 0.6457, 0.8028], ["Si", 0.6898, 0.0904, 0.9407], ["Mg", 0.6364, 0.5405, 0.7473], ["Si", 0.8927, 0.5527, 0.652], ["O", 0.2037, 0.374, 0.6297], ["Si", 0.5417, 0.5668, 0.8265], ["O", 0.4126, 0.8784, 0.7676], ["O", 0.8042, 0.6184, 0.7228], ["O", 0.6979, 0.003, 0.9152], ["Mg", 0.1518, 0.4869, 0.7275], ["O", 0.1064, 0.3296, 0.9629], ["O", 0.2061, 0.5782, 0.9435], ["O", 0.0172, 0.6802, 0.672], ["O", 0.7007, 0.316, 0.6265], ["O", 0.148, 0.4297, 0.8442], ["O", 0.5965, 0.9534, 0.8087], ["Si", 0.6691, 0.7958, 0.6603], ["Mg", 0.626, 0.3029, 0.7011], ["Si", 0.212, 0.5859, 0.8603], ["O", 0.7446, 0.9774, 0.8499], ["O", 0.1827, 0.882, 0.6323], ["O", 0.8953, 0.2869, 0.7669], ["O", 0.4271, 0.8258, 0.7115], ["O", 0.0216, 0.9733, 0.9596], ["O", 0.714, 0.7102, 0.6805], ["Mg", 0.1045, 0.7664, 0.885], ["O", 0.5446, 0.1519, 0.7867], ["Mg", 0.3767, 0.2732, 0.9309], ["O", 0.3624, 0.2495, 0.769], ["Si", 0.783, 0.7477, 0.7129], ["Si", 0.334, 0.3514, 0.6411], ["Mg", 0.1136, 0.9769, 0.7169], ["Si", 0.4323, 0.3098, 0.8635], ["Si", 0.0379, 0.0936, 0.7931], ["O", 0.5581, 0.6692, 0.8528], ["O", 0.4477, 0.1757, 0.8585], ["O", 0.9502, 0.7325, 0.8306], ["Si", 0.0757, 0.7278, 0.7606], ["Si", 0.2403, 0.2565, 0.7497], ["O", 0.3784, 0.4781, 0.8151], ["O", 0.8372, 0.4936, 0.9175], ["O", 0.9841, 0.0592, 0.6285], ["O", 0.6805, 0.0378, 0.7509], ["Mg", 0.8514, 0.8102, 0.9361], ["O", 0.8593, 0.6583, 0.962], ["O", 0.0676, 0.5846, 0.8672], ["O", 0.5329, 0.0187, 0.9581], ["O", 0.8053, 0.2095, 0.8217], ["Mg", 0.1571, 0.8852, 0.8214], ["O", 0.2492, 0.1893, 0.7182]]}, "definitions": "The barrier for holes is the channel's valence edge less the insulator's, and that for electrons is the insulator's conduction edge less the channel's. By our own rule, the glass's valence edge passes over one filled level for every 20 anions, which in oxides usually puts it 0.2 to 0.7 eV under the highest, and with nitrogen can put it further. Its conduction edge passes over up to as many empty levels that are spread over fewer than ten atoms.", "run_times": ["r²SCAN and HSE06 on the channel's crystal (4 atoms): 11 s on 16 vCPUs (Intel Xeon).", "melt, quench and vibrations of the glass with PET-MAD, 6 runs (117 atoms): 1,470 to 2,475 s each on 4 vCPUs (AMD EPYC, Intel Xeon).", "r²SCAN relaxation of the glass in the DFT code, 6 runs (117 atoms): 83 to 596 s each on 16 vCPUs (AMD EPYC, Intel Xeon).", "levels of the glass in the DFT code, once with HSE06 and twice with dielectric-dependent PBE0, 6 runs (117 atoms): 192 to 571 s each on 16 vCPUs (AMD EPYC, Intel Xeon).", "melt and quench of the insulator on the channel with PET-MAD, 10 runs (307 atoms): 1,361 to 2,527 s each on 16 vCPUs (AMD EPYC, Intel Xeon).", "r²SCAN relaxation of the stack in the DFT code, 10 runs (397 atoms): 345 to 885 s each on 16 vCPUs (AMD EPYC, Intel Xeon)."]}